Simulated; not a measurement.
{"formula": "SrBiVO5", "space_group": "P-1", "property": "Seebeck coefficient against doping and temperature", "of": {"carriers": "holes"}, "method": {"name": "Boltzmann equation at a constant relaxation time, on r²SCAN's bands with spin–orbit coupling", "program": "The DFT code and BoltzTraP2 26.3.1", "known_error": "In our only tests with gaps over 1 eV in r²SCAN, on three oxides and TiCoSb, whose gaps reach 2.2 eV, it fell short of all 14 measured coefficients, typically by a third."}, "notes": ["BoltzTraP2 interpolated the bands from 274 k-points that symmetry leaves distinct, and misses further points near the edges by about 1 meV.", "Each mass is that of one parabolic band with as many holes and the same conductivity or Seebeck coefficient.", "The values without an axis are for grains of all orientations side by side. In so low a symmetry the axes are the conductivity's principal ones, which are found anew at each doping and temperature.", "While one sign of carrier conducts, the coefficient depends on how the relaxation time changes with energy, and not on its length. The second set of values has scattering in proportion to the density of states, which in doped crystals missed measurements by more, nearly always falling short, and sometimes had the wrong sign.", "The highest power factor is sought among the dopings of 10¹⁷ to 10²¹ per cm³ that give the coefficient the carriers' own sign, and leave the Fermi level within 0.5 eV of the gap.", "Doping only moves the Fermi level in the static crystal's bands, which is crude at 10²¹ per cm³. Phonon drag and polarons are left out, and whether the crystal can be so doped or so heated isn't calculated."], "structure": {"cell": {"a": 5.826, "b": 7.067, "c": 7.164, "alpha": 105.28, "beta": 111.26, "gamma": 99.52}, "sites": [["Sr", "2i", 0.1853, 0.1131, 0.326], ["Bi", "2i", 0.4112, 0.7475, 0.9697], ["V", "2i", 0.1801, 0.6568, 0.3711], ["O", "2i", 0.0464, 0.4059, 0.2026], ["O", "2i", 0.0482, 0.2255, 0.6301], ["O", "2i", 0.2596, 0.9976, 0.9698], ["O", "2i", 0.3714, 0.6718, 0.6255], ["O", "2i", 0.3863, 0.8029, 0.3047]], "relaxed_in": "r²SCAN", "starting_structure": "a calculated one from the Open Quantum Materials Database"}, "values": {"net_doping_per_cm3": [1e+18, 1e+19, 1e+20, 1e+21], "seebeck_coefficient_microvolt_per_K": {"300 K": [640, 443, 250, 92], "600 K": [722, 524, 327, 136], "900 K": [752, 554, 355, 156]}, "seebeck_coefficient_with_scattering_by_density_of_states_microvolt_per_K": {"300 K": [577, 380, 190, 59], "600 K": [675, 477, 282, 111], "900 K": [724, 525, 328, 140]}, "seebeck_coefficient_by_axis_microvolt_per_K": {"best conducting": {"300 K": [644, 446, 254, 97], "600 K": [728, 530, 332, 142], "900 K": [756, 558, 359, 159]}, "second": {"300 K": [645, 447, 256, 89], "600 K": [721, 522, 325, 129], "900 K": [747, 549, 350, 148]}, "third": {"300 K": [616, 418, 220, 54], "600 K": [686, 487, 290, 106], "900 K": [728, 530, 332, 141]}}, "conductivity_over_relaxation_time_1e18_per_ohm_m_s": {"300 K": [0.011, 0.11, 1.1, 9.1], "600 K": [0.0091, 0.091, 0.89, 7.9], "900 K": [0.0076, 0.076, 0.75, 6.7]}, "conductivity_over_relaxation_time_by_axis_1e18_per_ohm_m_s": {"best conducting": {"300 K": [0.023, 0.23, 2.2, 20], "600 K": [0.019, 0.19, 1.9, 17], "900 K": [0.017, 0.17, 1.6, 15]}, "second": {"300 K": [0.0061, 0.061, 0.6, 5.5], "600 K": [0.0051, 0.051, 0.51, 4.5], "900 K": [0.0042, 0.042, 0.42, 3.7]}, "third": {"300 K": [0.0043, 0.042, 0.4, 2.3], "600 K": [0.0027, 0.027, 0.26, 1.8], "900 K": [0.0019, 0.019, 0.19, 1.5]}}, "fermi_level_below_the_valence_band_top_eV": {"300 K": [-0.13, -0.07, 0.0, 0.1], "600 K": [-0.32, -0.2, -0.07, 0.07], "900 K": [-0.52, -0.35, -0.16, 0.04]}, "conductivity_mass_in_electron_masses": {"300 K": [2.6, 2.6, 2.6, 3.1], "600 K": [3.1, 3.1, 3.2, 3.6], "900 K": [3.7, 3.7, 3.8, 4.2]}, "seebeck_mass_in_electron_masses": {"300 K": [3.1, 3.1, 3.2, 3.3], "600 K": [2.9, 2.9, 2.9, 2.7], "900 K": [2.5, 2.5, 2.4, 2.1]}, "highest_power_factor_over_relaxation_time_1e10_W_per_m_K2_s": {"300 K": 8.9, "600 K": 16, "900 K": 17}, "doping_at_that_power_factor_per_cm3": {"300 K": 4e+20, "600 K": 6e+20, "900 K": 7e+20}, "seebeck_coefficient_at_that_power_factor_microvolt_per_K": {"300 K": 141, "600 K": 177, "900 K": 190}, "gap_of_these_bands_eV": 3.08}, "ground_state": {"method": "r²SCAN", "program": "dft", "energy_above_hull_meV_per_atom": 0, "magnetic_order": "none"}, "notes_on_the_results": {"notes": ["The bands have a gap of 3.08 eV, against a gap of 3.17 eV without spin–orbit coupling.", "Within 0.3 eV of their top, the valence bands have maxima at the zone-boundary point k = (0.5, 0, 0) (one valley). Here k is in the reciprocal axes of the conventional cell. Valleys with a barrier of under 15 meV between them count as one.", "The remaining notes are on the crystal's structure and ground state.", "Without spin–orbit coupling, a wide gap in r²SCAN of an oxide of Bi is typically within about 10% of the measured edge of absorption."]}, "run_times": {"this_property": ["r²SCAN+SOC single point with band energies, 2 runs (16 atoms, 36 k-points): 37 s (bands at 91 k-points) and 83 s (bands at 223 k-points) on 16 vCPUs (AMD EPYC).", "BoltzTraP2, band interpolation and Boltzmann transport (16 atoms, 13 bands, 274 irreducible k-points): 5 s on 4 vCPUs (Intel Xeon).", "BoltzTraP2, band interpolation and search for valleys (16 atoms, 13 bands, 274 irreducible k-points): 2 s on 4 vCPUs (Intel Xeon).", "Together these used 32 vCPU-minutes."]}}